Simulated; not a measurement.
{"formula": "Pd12GeBi3", "space_group": "P4/mmm", "property": "optical response and colour of a metal", "method": {"name": "r²SCAN", "program": "dft", "known_error": "In our tests on 21 metals, its reflectance near 633 nm missed the measured one by 4 percentage points in the median, but by 19 to 28 in copper, TiN and AuAl₂, and in an earlier test by 38 in VN."}, "notes": ["The spectrum is that of independent particles, without local fields or spin–orbit coupling. The free electrons' damping isn't calculated, but taken as 0.1 eV. The transitions between bands are smeared by 0.1 eV, and their lifetimes, which would smooth peaks and dips, are left out.", "A reflectance is a flat surface's at normal incidence, and the colour is that of its mirror reflection in daylight. They and ε are means over polarisations. The film is free-standing and has that mean ε, and the sunlight is AM1.5G. The sphere is far smaller than the wavelength, and a value for a range is a mean over photon energy.", "The lowest plasmon is taken as the first energy at which ε₁ rises through zero with an ε₂ under 2, or under 5 if that zero is sharp."], "structure": {"cell": {"a": 4.068, "c": 16.098}, "sites": [["Pd", "1a", 0, 0, 0], ["Pd", "1b", 0, 0, 0.5], ["Pd", "2g", 0, 0, 0.2423], ["Pd", "4i", 0, 0.5, 0.112], ["Pd", "4i", 0, 0.5, 0.3715], ["Ge", "1c", 0.5, 0.5, 0], ["Bi", "1d", 0.5, 0.5, 0.5], ["Bi", "2h", 0.5, 0.5, 0.242]], "relaxed_in": "r²SCAN", "starting_structure": "a calculated one from the Alexandria database"}, "values": {"unscreened_plasma_energy_of_free_electrons_eV": 3.62, "least_unscreened_plasma_energy_over_polarisations_eV": 3.26, "polarisation_of_plasmon_and_onset": "across c", "lowest_plasmon_eV": null, "interband_onset_eV": null, "reflectance_percent": {"450 nm": 65, "550 nm": 67, "633 nm": 66, "650 nm": 66}, "permittivity_at_633_nm": {"ε1": -5.8, "ε2": 39}, "interband_ε2": {"0.5 eV": 44, "0.75 eV": 24, "1 eV": 24, "1.25 eV": 27, "1.5 eV": 37, "2 eV": 37, "3 eV": 12, "5 eV": 7.4}, "plasmonic_quality_−ε1/ε2_at_633_nm": 0.15, "colour_CIELAB": {"L*": 85, "a*": 0, "b*": 1, "C*": 2}, "sunlight_absorbed_by_an_opaque_piece_percent": 38, "daylight_through_a_10_nm_film_percent": 14, "width_of_hyperbolic_range_eV": 0.0, "absorption_of_a_small_sphere_in_water_um2_per_um3": {"400 to 700 nm": 12, "700 to 1350 nm": 3.3}, "mean_interband_ε2_from_800_to_2500_nm": 29}, "ground_state": {"method": "r²SCAN", "program": "dft", "energy_above_hull_meV_per_atom": 48, "magnetic_order": "none"}, "notes_on_the_results": {"notes": ["The free electrons' plasma energy is 3.62 eV (3.8 across c and 3.3 along c). The plasmon is given for light polarised across c, where the crystal conducts best. That polarisation's ε₁ first rises through zero at 0.84 eV, but with an ε₂ of 27 that is too damped to count as a plasmon. That polarisation has no plasmon up to 24 eV.", "Up to 8 eV, the mean ε₂ of the transitions between bands has a local peak of 45 at 1.7 eV. For light polarised across c, the ε₂ of the transitions between bands is already over 1 at 0.3 eV, the lowest energy that is looked at, so no onset is given.", "The absorption of a small sphere of it in water has no strong, clear peak between 0.5 and 5 eV, but rises to 65 μm² per μm³ by 5 eV. The sphere's plasmon needs ε₁ near −3.5 and a small ε₂."]}, "run_times": {"this_property": ["r²SCAN single point with independent-particle optics (16 atoms, 256 k-points, 128-point k-mesh for the optics, 282 bands, k·p interpolation between the k-points): 4.5 min on 4 vCPUs (Intel Xeon)."]}}